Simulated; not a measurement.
{"material": "amorphous Si₆₇Zr₁₇Al₉Ca₇ oxynitride with 28% N", "nominal_atomic_percent": {"Al": 3.39, "Ca": 2.64, "N": 17.45, "O": 44.87, "Si": 25.25, "Zr": 6.41}, "how_its_cells_were_made": "The learned potential PET-MAD-S 1.6 cooled 6 melts of about 100 atoms (starting temperature 4000 to 4200 K) at 87 to 92 K/ps, with its pressure corrected to DFT's, to 45% of their starting temperature, and then to 300 K in a few ps. VASP, in r²SCAN+rVV10 without spin, then relaxed each glass's atoms and volume at 0 K. Springs kept the hot anions from pairing. So fast a quench leaves more disorder than a real glass has, and the composition may really crystallise or unmix.", "cell": "Number 5 of 6. One cell's values scatter about the glass's.", "atoms_in_the_cell": {"Al": 4, "Ca": 2, "N": 18, "O": 47, "Si": 26, "Zr": 7}, "structure": {"method": "A learned potential's quench, last relaxed in r²SCAN+rVV10 by our DFT code.", "cubic_cell_side_angstrom": 11.011, "positions_angstrom": {"Al": [[2.83, 3.57, 0.2], [9.07, 8.24, 5.52], [6.57, 0.71, 4.78], [0.82, 9.49, 4.9]], "Ca": [[7.72, 0.98, 9.22], [1.71, 7.5, 10.13]], "N": [[3.91, 6.85, 4.51], [10.92, 9.82, 0.54], [10.0, 3.38, 1.4], [6.19, 5.41, 10.65], [6.2, 7.64, 8.44], [8.1, 8.66, 1.94], [8.89, 6.93, 4.22], [9.63, 1.08, 10.84], [8.26, 7.93, 7.12], [1.8, 5.18, 6.05], [5.53, 2.68, 4.11], [5.33, 9.49, 1.58], [3.59, 6.88, 7.22], [5.04, 0.05, 5.69], [7.81, 4.3, 5.24], [4.16, 9.34, 7.75], [8.27, 1.06, 5.43], [2.98, 2.21, 9.88]], "O": [[9.93, 4.5, 3.7], [2.32, 10.45, 5.58], [3.46, 1.12, 3.54], [0.59, 5.85, 8.89], [4.83, 1.0, 8.19], [0.89, 0.52, 9.58], [8.25, 2.73, 7.61], [3.55, 3.16, 1.8], [8.74, 5.91, 1.75], [10.08, 5.73, 6.23], [3.34, 2.4, 5.95], [1.19, 4.12, 10.94], [3.78, 9.57, 3.92], [10.59, 7.64, 2.07], [2.06, 8.3, 1.34], [1.08, 1.26, 1.15], [7.84, 3.05, 10.72], [6.77, 10.64, 3.45], [10.68, 8.69, 6.17], [5.98, 2.92, 6.71], [4.63, 0.17, 10.58], [6.72, 10.31, 7.81], [6.27, 6.76, 5.81], [5.61, 2.61, 9.97], [9.63, 0.54, 7.77], [1.7, 7.95, 5.42], [1.26, 2.81, 4.07], [9.8, 0.79, 3.14], [8.32, 9.35, 9.56], [1.64, 1.1, 7.41], [3.52, 5.01, 10.56], [7.25, 5.18, 7.7], [8.9, 9.6, 4.47], [5.39, 1.34, 1.76], [10.86, 11.01, 5.42], [4.06, 7.38, 9.91], [0.98, 8.7, 8.31], [9.98, 3.75, 9.72], [6.0, 7.99, 3.54], [0.83, 9.66, 3.21], [10.44, 2.64, 6.21], [7.66, 3.62, 2.59], [1.08, 3.26, 8.43], [4.47, 6.65, 1.36], [4.52, 4.69, 5.76], [6.03, 5.35, 3.51], [7.12, 0.09, 0.33]], "Si": [[7.33, 3.83, 6.81], [1.72, 1.8, 8.87], [4.66, 6.07, 10.88], [6.65, 9.23, 2.67], [0.59, 8.9, 1.82], [0.18, 0.43, 0.08], [7.43, 8.86, 8.29], [4.72, 3.1, 5.68], [3.35, 5.81, 5.88], [9.04, 7.32, 2.55], [4.4, 2.16, 2.72], [6.77, 3.97, 3.88], [0.46, 4.35, 9.53], [9.22, 1.74, 6.69], [9.08, 4.42, 2.28], [9.22, 5.38, 4.9], [5.13, 10.65, 7.37], [4.44, 1.49, 9.67], [9.42, 0.09, 4.56], [4.5, 7.78, 8.37], [5.59, 6.64, 4.36], [6.48, 3.86, 10.51], [3.61, 0.01, 4.7], [7.03, 6.74, 7.24], [5.58, 10.99, 0.87], [9.45, 2.79, 10.94]], "Zr": [[1.38, 3.13, 6.0], [3.52, 8.57, 5.83], [0.67, 6.79, 6.93], [8.76, 9.93, 0.42], [3.86, 8.19, 2.36], [0.12, 2.16, 2.65], [0.35, 10.46, 7.53]]}}, "density": {"method": "The volume that VASP's r²SCAN+rVV10 gave after the learned potential's quench.", "known_error": "It was 4% from the measured density (root mean square) in 45 oxide glasses and dense films.", "g_per_cm3": 3.19}, "thermal_conductivity": {"method": "Calculated by the harmonic theory of Allen and Feldman, in r²SCAN+rVV10 without spin, by our plane-wave PAW DFT code. That relaxed the cell's atoms again at its volume, to 0.003 eV/Å, and found its force constants by perturbation theory, at 500 eV and Γ. They were interpolated to 4×4×4 wavevectors, with the long-ranged forces of the Born charges. A mode's diffusivity sums its couplings to the others by the heat flux, and we gave that sum's delta function a Gaussian's standard deviation of 1.4 meV, which is four spacings of the lower half of the modes. The modes have Bose–Einstein statistics, and the structure is frozen at every temperature. Anharmonicity, the long free paths of sound waves, any electrons' heat and a film's interfaces are left out.", "known_error": "It usually reads low, and it failed its check on films. For about 55 bulk oxide glasses at room temperature, it gave a median 0.8 of the measured value, and 0.65 to 1.1 for eight in ten. About a quarter of those were measured as diffusivities, which we multiplied by our own heat capacities. For 19 oxide and nitride films the median was 0.8 too, but that range was 0.5 to 1.6, and it predicted the changes between one laboratory's films no better than assuming none. In–Zn and In–Ga–Zn oxides read 0.45 to 0.75, and no oxide of Hf or Zr could be checked. Other temperatures are nearly unchecked, and the cold values can be much lower still, as Si₃N₄'s was at 100 K.", "cautions": ["Some of these results are doubtful; see the notes after them."], "at_300_k_w_per_m_k": 0.865, "along_x_y_and_z_at_300_k_w_per_m_k": [0.874, 0.97, 0.75], "by_temperature_w_per_m_k": {"100 K": 0.408, "150 K": 0.579, "200 K": 0.704, "250 K": 0.795, "300 K": 0.865, "400 K": 0.96, "500 K": 1.02, "600 K": 1.06}, "notes_on_the_results": {"cautions": ["In this cell, some interpolated modes away from Γ are imaginary, and are left out."]}}, "dielectric_response": {"method": "Perturbation theory in r²SCAN+rVV10 by our DFT code, on a shifted 2×2×2 mesh, with the ions' part from the harmonic modes at Γ. One soft mode can dominate that part in a cell.", "known_error": "These weren't themselves checked against measurements. In 356 oxide cells both constants were a median 2% above those of a method in VASP, whose static constant erred by about 25% against measured oxides. That one was 1.6 to 1.8 times too high for five of nine films with much La or Zr, and only 0.4 to 0.6 of the four highest measured constants, those of Nb₂O₅, SrTa₂O₆, LaLuO₃ and a bismuth borate.", "electronic_dielectric_constant": 3.23, "static_dielectric_constant": 8.94, "mean_born_charges_e": {"Al": 2.78, "Ca": 2.56, "N": -2.24, "O": -1.98, "Si": 3.28, "Zr": 4.53}}, "run_times": ["r²SCAN+rVV10 relaxation, perturbation theory with a field and Allen–Feldman sums in our DFT code (104 atoms): 362 s on 16 vCPUs (AMD EPYC)."]}